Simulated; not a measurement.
{"formula": "PbSe", "space_group": "Fm-3m", "property": "the optical frequencies, with the atoms that move in each", "method": {"name": "lattice dynamics at Γ, starting from the crystal as relaxed in LDA", "program": "our DFT code", "run_in": "LDA", "as_run": ["Our DFT code calculated the vibrations at Γ by perturbation theory in LDA, for the relaxed crystal."], "in_general": "The harmonic frequencies at the zone centre of the primitive cell are calculated in the ground state's own method and magnetic order, for a metal or an insulator. They leave out the longitudinal shift, anharmonicity and the rest of the zone, so they can't show that a crystal is stable. Against 15 or more crystals' measurements, r²SCAN's and HSE06's highest frequency was typically 2 or 3% off, more if soft. Our DFT code gives the force constants, or VASP the forces on displaced atoms, from which our own scripts take them. The scripts impose the crystal's symmetry and the acoustic sum rule, and find the modes."}, "notes": ["Our DFT code calculated the vibrations at Γ by perturbation theory in LDA, for the relaxed crystal."], "structure": {"cell": {"a": 6.038}, "sites": [["Pb", "4a", 0, 0, 0], ["Se", "4b", 0.5, 0.5, 0.5]], "relaxed_in": "LDA", "starting_structure": "a measured one from the Crystallography Open Database"}, "values": {"lowest_optical_vibration_at_Γ_in_cm⁻¹": 56, "highest_vibration_at_Γ_without_the_longitudinal_shift_in_cm⁻¹": 56}, "notes_on_the_results": {"notes": ["Optical vibrations at Γ in cm⁻¹: 56 (×3). Its kinetic energy is 72% Se and 28% Pb.", "Each element's frequency in cm⁻¹, if one of its atoms moved in every primitive cell, all in step, with the other atoms held, as a root mean square over sites and directions: Pb 29 and Se 48. The root mean square of all the frequencies at Γ, with the three acoustic ones as zero, is 40 cm⁻¹."]}, "run_times": {"this_calculation": ["Our DFT code, LDA DFPT Γ-point phonons with their ground state (2 atoms, 15×15×15 k-mesh): 22 s on 4 vCPUs (Intel Xeon)."]}}